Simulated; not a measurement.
{"formula": "TlSbF6", "space_group": "R-3m", "property": "spin–orbit splittings at the band edges", "method": {"name": "r²SCAN with spin–orbit coupling", "program": "dft", "known_error": "In our tests on 11 semiconductors with no atom heavier than tellurium, r²SCAN's split-off energies were typically 5% under the measured ones (in Carrier and Wei, arXiv:cond-mat/0403409), while its gaps are usually too narrow, and its spin splittings have had only one test against measurement (Sakano et al., arXiv:1205.3005)."}, "notes": ["The bands, and so the gap, were made self-consistent with spin–orbit coupling, with no atom moved.", "The crystal has an inversion, which with time reversal keeps every level twofold, so no band's spins are split.", "Coordinates of k are in the reciprocal axes of the conventional cell.", "The remaining notes are on the crystal's structure and ground state.", "A real form can lie above another if it is made at high pressure or temperature. DFT can also misrank two forms, as r²SCAN puts rutile above anatase, and hcp Co above bcc.", "Without spin–orbit coupling, the gap in r²SCAN of a halide of Tl or Pb is typically about 10% too narrow."], "caution": "The crystal's structure or ground state is in some doubt; see the notes after the results.", "values": {"r²SCAN_gap_without_the_coupling_eV": 4.92, "r²SCAN_gap_with_the_coupling_eV": 4.86, "valence_top_at": "near k = (0.03, 0.58, 0.63)", "conduction_bottom_at": "zone-boundary point k = (0.5, 0, 0.5)", "valence_spin_splitting_meV": 0, "valence_spin_splitting_coefficient_α_eV_Å": 0, "conduction_spin_splitting_meV": 0, "conduction_spin_splitting_coefficient_α_eV_Å": 0}, "structure": {"cell": {"a": 7.754, "c": 7.717}, "sites": [["Tl", "3a", 0, 0, 0], ["Sb", "3b", 0, 0, 0.5], ["F", "18h", 0.114, 0.886, 0.6451]], "relaxed_in": "r²SCAN", "starting_structure": "a calculated one from the Materials Project"}, "ground_state": {"method": "r²SCAN", "program": "dft", "energy_above_hull_meV_per_atom": 6, "magnetic_order": "none"}, "notes_on_the_results": {"notes": ["Without the coupling, neither edge is a threefold level that lies clear of the other bands, so no split-off energy is given.", "The remaining notes are on the crystal's structure and ground state.", "The crystal lies 6 meV per atom above another structure of this formula, one built by analogy with a form of TlAsF₆, in space group R-3."]}, "run_times": {"this_property": ["r²SCAN+SOC single point with band energies (8 atoms, 80 k-points, with a search for the band edges over many further k-points): 7 s on 16 vCPUs (AMD EPYC)."]}}